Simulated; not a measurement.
{"formula": "BaPtGa", "space_group": "P2_13", "property": "electric field gradients and quadrupole couplings", "method": {"name": "r²SCAN", "program": "dft", "known_error": "These runs use's own PAW data, which differ from the ground state's."}, "notes": ["The gradients are for atoms at rest. Vzz is the tensor's principal value of largest size. A coupling is the size of eQVzz/h, for the isotope's tabulated quadrupole moment Q (Stone, IAEA, INDC(NDS)-0833, 2021).", "Spin–orbit coupling is left out, which can move the gradients at and beside Pt. In our tests it moved some heavy elements' by next to nothing, and Bi's in Bi₂Se₃ by over half.", "We haven't compared a gradient at Pt with measurement, so the known error doesn't cover it."], "caution": "Some of these results are doubtful; see the notes after them.", "values": {"sites": {"Ba": {"Vzz_1e21_V_per_m2": -1.82, "asymmetry": 0.0, "isotope": "137Ba", "quadrupole_coupling_size_MHz": 10.4, "highest_NQR_line_MHz": 5.2}, "Pt": {"Vzz_1e21_V_per_m2": 32.8, "asymmetry": 0.0, "Vzz_axis": "along ⟨111⟩"}, "Ga": {"Vzz_1e21_V_per_m2": 12.1, "asymmetry": 0.0, "isotope": "69Ga", "quadrupole_coupling_size_MHz": 50.0, "highest_NQR_line_MHz": 25.0}}}, "structure": {"cell": {"a": 6.873}, "sites": [["Ba", "4a", 0.0954, 0.0954, 0.0954], ["Pt", "4a", 0.8338, 0.8338, 0.8338], ["Ga", "4a", 0.4006, 0.4006, 0.4006]], "relaxed_in": "r²SCAN", "starting_structure": "a calculated one, made by putting other elements into a structure from the Materials Project or the Crystallography Open Database and relaxing it with the learned potential PET-OMat"}, "ground_state": {"method": "r²SCAN", "program": "dft", "energy_above_hull_meV_per_atom": 0, "magnetic_order": "none"}, "notes_on_the_results": {"notes": ["Among the atoms of Pt, Vzz lies along 4 different directions.", "By Löwdin's projections in the DFT code, Pt's d orbitals hold 9.08 electrons, and dxy + dx²−y² − (dxz + dyz)/2 − dz² is −0.15, with z along the axis of Vzz. These counts move charge from anions to cations, so they compare only between sites with like neighbours, and to about 0.03 electron. A positive imbalance makes Vzz more positive, but uneven p orbitals, which aren't counted, often outweigh it.", "The gradient at Pt is what is left of large parts that cancel.", "At Ba and Ga, a coarser mesh of k-points may change the gradient by up to a quarter, or by 0.04 × 10²¹ V/m² where it is small."]}, "run_times": {"this_property": ["r²SCAN single point with electric field gradients (12 atoms, 686 k-points): 81 s on 4 vCPUs (Intel Xeon).", "r²SCAN single point with electric field gradients on a coarser k-mesh as a check (12 atoms, 250 k-points): 35 s on 4 vCPUs (Intel Xeon).", "r²SCAN single point (12 atoms, 250 k-points): 35 s on 4 vCPUs (AMD EPYC).", "Together these used 10 vCPU-minutes."]}}